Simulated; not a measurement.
{"material": "amorphous Sc₀.₉Ca₀.₁O₁.₄₅ on 4H-SiC", "family": "amorphous insulators on GaN and silicon carbide", "design": {"channel": "4H-SiC", "host": "Sc", "guest": "Ca", "share": 0.1, "nitrogen": 0}, "what": "one cell of amorphous Sc₀.₉Ca₀.₁O₁.₄₅", "formula": "Ca4Sc40O64", "method": "Quenched from the melt with the learned potential PET-MAD, which also gave the vibrations, and relaxed with its cell in r²SCAN (our DFT code). The gap with vibrations is from one snapshot, so its difference from the gap at rest is noisy. A gap is at Γ. It passes over one filled level for every 20 anions, and up to as many empty ones that are spread over fewer than ten atoms. The optical permittivity is from r²SCAN in VASP.", "check_against_measurements": {"summary": "Barriers for holes were compared with 18 photoemission values from three groups, mostly of simple oxides on GaN. A change of insulator within one group's values was 0.63 eV off, against 1.03 eV for predicting no change, but among the metal oxides alone it was hardly better than predicting no change. Barriers for electrons failed the same check (1.6 eV off, no better than no change), and oxynitrides, the interface's own dipole and the other properties are unchecked.", "properties": {"barrier for holes": {"bar": "missed, with an error in a change of 0.63 eV, where 0.5 was allowed and predicting no change gives 1.03", "least_change_taken_as_resolved": "0.65 eV"}}, "failed": {"barrier for electrons": "an error in a change of 1.63 eV, against a bar of 0.50 and 1.60 for predicting no change"}}, "known_limit": "Against 12 measured cases on GaN and SiC, ten of this method's conduction edges were within about 0.8 eV, as often high as low. MgO's was about 3 eV too low, and that of an oxide of Al and Ti 1.5 eV too high. So a change in the barrier for electrons between insulators was no better than predicting none.", "caveats": ["By our own rule, a cell is partly crystallised if its cations' strongest Bragg peak is over half a perfect crystal's. Glassy ones have 0.15 to 0.4 of it, and some lie between.", "The hybrid's gaps of these glasses can miss those of real films by about 2 eV either way. Silica's is 9.9 eV against a measured 8.9 (Afanas'ev and Stesmans, 2000), and MgO's barriers on GaN are 2.3 eV for holes and 0.1 for electrons, against a measured 1.2 and 2.8 (Supardan and colleagues, 2019)."], "quench_ps": 13.8, "partly_crystallised": false, "gap_ev": {"r2scan": 4.487, "hse06": 5.596, "dielectric_dependent_pbe0": 6.43, "dielectric_dependent_pbe0_with_vibrations": 6.114}, "cations": {"Ca": {"anions_around": 6.0, "median_bond_angstrom": 2.42}, "Sc": {"anions_around": 5.6, "median_bond_angstrom": 2.083}}, "largest_force_left_ev_angstrom": 0.046, "structure_from_learned_potential": {"lattice_angstrom": [[11.304, 0.0, 0.0], [0.0, 11.304, 0.0], [0.0, 0.0, 11.304]], "sites_fractional": [["Sc", 0.127, 0.7134, 0.6414], ["O", 0.098, 0.8892, 0.7258], ["O", 0.7479, 0.7689, 0.5048], ["Sc", 0.8935, 0.8911, 0.9829], ["Sc", 0.4308, 0.4944, 0.9417], ["O", 0.1232, 0.5803, 0.4928], ["O", 0.1551, 0.523, 0.2531], ["Sc", 0.201, 0.1715, 0.6654], ["O", 0.5772, 0.9571, 0.2164], ["O", 0.8724, 0.5046, 0.1513], ["O", 0.1395, 0.3095, 0.0615], ["O", 0.9407, 0.6659, 0.3718], ["O", 0.3752, 0.2524, 0.6539], ["O", 0.5353, 0.6477, 0.5888], ["Sc", 0.437, 0.3717, 0.3553], ["Ca", 0.1491, 0.6799, 0.9916], ["Sc", 0.1625, 0.9181, 0.1489], ["O", 0.7088, 0.6455, 0.2513], ["Sc", 0.0469, 0.4427, 0.8046], ["Sc", 0.268, 0.8924, 0.4792], ["O", 0.2951, 0.7407, 0.5862], ["Sc", 0.9807, 0.2787, 0.5562], ["Sc", 0.5605, 0.5688, 0.1839], ["Sc", 0.7695, 0.4139, 0.6486], ["O", 0.8917, 0.3499, 0.9038], ["O", 0.8207, 0.7393, 0.0518], ["O", 0.1125, 0.0693, 0.2527], ["Sc", 0.131, 0.6876, 0.341], ["O", 0.1584, 0.3177, 0.5585], ["O", 0.2875, 0.7953, 0.8677], ["O", 0.947, 0.4261, 0.6543], ["O", 0.4139, 0.302, 0.9483], ["Sc", 0.1899, 0.9403, 0.8722], ["Sc", 0.5583, 0.0348, 0.0511], ["O", 0.3043, 0.7373, 0.349], ["Sc", 0.7317, 0.1097, 0.6079], ["O", 0.3279, 0.971, 0.3215], ["O", 0.1896, 0.0682, 0.025], ["O", 0.4323, 0.9304, 0.5662], ["Sc", 0.5648, 0.5585, 0.733], ["Ca", 0.4297, 0.8053, 0.7212], ["O", 0.5046, 0.9307, 0.9144], ["Ca", 0.8146, 0.3663, 0.2927], ["Sc", 0.5992, 0.8789, 0.5143], ["Sc", 0.2769, 0.4251, 0.6607], ["Sc", 0.6725, 0.9648, 0.8294], ["O", 0.467, 0.151, 0.1515], ["Sc", 0.3992, 0.6399, 0.469], ["O", 0.1628, 0.5565, 0.7306], ["O", 0.0134, 0.5429, 0.9461], ["Sc", 0.8214, 0.1918, 0.948], ["Sc", 0.5465, 0.2995, 0.0937], ["Sc", 0.6972, 0.8251, 0.1692], ["O", 0.1798, 0.3179, 0.8002], ["Sc", 0.9069, 0.8382, 0.4364], ["O", 0.744, 0.5891, 0.7533], ["O", 0.5323, 0.7723, 0.3896], ["O", 0.2704, 0.0888, 0.807], ["O", 0.2515, 0.0765, 0.5177], ["O", 0.4147, 0.458, 0.7674], ["O", 0.6355, 0.8592, 0.6949], ["O", 0.0726, 0.8679, 0.99], ["O", 0.7966, 0.0937, 0.7824], ["O", 0.5257, 0.7333, 0.1279], ["O", 0.4358, 0.1956, 0.4067], ["O", 0.9411, 0.0687, 0.9899], ["O", 0.618, 0.0544, 0.4722], ["O", 0.7175, 0.9485, 0.0155], ["O", 0.0732, 0.7566, 0.1873], ["O", 0.2612, 0.312, 0.3027], ["Sc", 0.7883, 0.7479, 0.6842], ["O", 0.6426, 0.1855, 0.9848], ["Sc", 0.1623, 0.4233, 0.4087], ["Sc", 0.2515, 0.2139, 0.934], ["Sc", 0.9755, 0.4031, 0.0574], ["O", 0.0254, 0.1423, 0.6623], ["O", 0.6231, 0.2881, 0.2666], ["Sc", 0.8999, 0.6758, 0.201], ["Sc", 0.0464, 0.1516, 0.1122], ["O", 0.3384, 0.4662, 0.486], ["O", 0.8372, 0.8565, 0.2716], ["O", 0.9822, 0.3849, 0.4094], ["O", 0.7986, 0.2595, 0.5572], ["O", 0.9466, 0.6999, 0.6179], ["O", 0.4315, 0.4225, 0.181], ["O", 0.8546, 0.9723, 0.5651], ["Sc", 0.5613, 0.1235, 0.3058], ["Sc", 0.9456, 0.5541, 0.5066], ["O", 0.7651, 0.5034, 0.496], ["O", 0.8996, 0.2559, 0.1313], ["Sc", 0.6626, 0.6328, 0.4254], ["O", 0.2974, 0.5531, 0.0278], ["Sc", 0.4256, 0.8379, 0.2545], ["O", 0.5231, 0.5339, 0.3605], ["Sc", 0.4256, 0.7825, 0.98], ["Sc", 0.2527, 0.4262, 0.1505], ["Sc", 0.2591, 0.1318, 0.3458], ["Ca", 0.7834, 0.5589, 0.9574], ["O", 0.4993, 0.6536, 0.869], ["O", 0.8425, 0.8646, 0.8144], ["O", 0.5722, 0.1209, 0.7029], ["O", 0.3158, 0.8454, 0.1074], ["Sc", 0.448, 0.1068, 0.5651], ["O", 0.0967, 0.8349, 0.4561], ["O", 0.6255, 0.3817, 0.7373], ["Sc", 0.4976, 0.2714, 0.7794], ["Sc", 0.9497, 0.9897, 0.7105], ["O", 0.599, 0.476, 0.0309]]}, "structure_after_r2scan": {"lattice_angstrom": [[11.407, -0.139, -0.023], [-0.139, 11.168, -0.195], [-0.023, -0.195, 11.366]], "sites_fractional": [["Sc", 0.1246, 0.718, 0.6428], ["O", 0.0887, 0.8891, 0.7351], ["O", 0.7447, 0.769, 0.5032], ["Sc", 0.8987, 0.8875, 0.9853], ["Sc", 0.4349, 0.4945, 0.9397], ["O", 0.1186, 0.5792, 0.4927], ["O", 0.1526, 0.5182, 0.2525], ["Sc", 0.1986, 0.1708, 0.6614], ["O", 0.5776, 0.957, 0.2195], ["O", 0.8744, 0.5033, 0.1481], ["O", 0.1427, 0.3099, 0.0553], ["O", 0.9394, 0.6607, 0.3718], ["O", 0.3699, 0.2543, 0.6463], ["O", 0.5337, 0.6586, 0.5902], ["Sc", 0.4276, 0.3719, 0.3585], ["Ca", 0.1603, 0.6826, 0.0028], ["Sc", 0.17, 0.9179, 0.1587], ["O", 0.7067, 0.6406, 0.2506], ["Sc", 0.0496, 0.4444, 0.8041], ["Sc", 0.2664, 0.8898, 0.4767], ["O", 0.2919, 0.7448, 0.5892], ["Sc", 0.9753, 0.2768, 0.5585], ["Sc", 0.555, 0.5686, 0.1867], ["Sc", 0.7676, 0.4163, 0.6502], ["O", 0.8893, 0.3549, 0.9031], ["O", 0.8202, 0.7375, 0.0545], ["O", 0.1091, 0.073, 0.2456], ["Sc", 0.128, 0.6836, 0.3432], ["O", 0.1543, 0.3157, 0.5551], ["O", 0.2899, 0.8001, 0.8681], ["O", 0.9451, 0.4296, 0.6556], ["O", 0.4173, 0.3016, 0.9436], ["Sc", 0.1873, 0.9409, 0.8773], ["Sc", 0.5678, 0.0339, 0.0557], ["O", 0.3028, 0.7366, 0.353], ["Sc", 0.7266, 0.1036, 0.6136], ["O", 0.3112, 0.9658, 0.3087], ["O", 0.2, 0.0704, 0.0242], ["O", 0.4318, 0.9299, 0.5583], ["Sc", 0.5628, 0.5638, 0.7295], ["Ca", 0.4295, 0.8181, 0.7217], ["O", 0.5138, 0.927, 0.9185], ["Ca", 0.8203, 0.3622, 0.2816], ["Sc", 0.5975, 0.8762, 0.5109], ["Sc", 0.2735, 0.4285, 0.6596], ["Sc", 0.6809, 0.958, 0.8396], ["O", 0.4709, 0.1485, 0.1511], ["Sc", 0.3992, 0.6434, 0.4705], ["O", 0.1603, 0.5594, 0.7276], ["O", 0.0266, 0.543, 0.9505], ["Sc", 0.8249, 0.1931, 0.9498], ["Sc", 0.5481, 0.2981, 0.0934], ["Sc", 0.6989, 0.8244, 0.1734], ["O", 0.1826, 0.3219, 0.7972], ["Sc", 0.9082, 0.8354, 0.4459], ["O", 0.7418, 0.5943, 0.7522], ["O", 0.5313, 0.7678, 0.3834], ["O", 0.2661, 0.0885, 0.8012], ["O", 0.251, 0.0739, 0.5132], ["O", 0.4135, 0.4606, 0.7642], ["O", 0.6379, 0.871, 0.6918], ["O", 0.0753, 0.8673, 0.0006], ["O", 0.789, 0.0939, 0.7862], ["O", 0.5259, 0.7327, 0.1281], ["O", 0.435, 0.1947, 0.4009], ["O", 0.9536, 0.0684, 0.9616], ["O", 0.6173, 0.0535, 0.4695], ["O", 0.729, 0.9517, 0.0266], ["O", 0.0737, 0.7574, 0.1945], ["O", 0.2581, 0.3105, 0.3013], ["Sc", 0.787, 0.7516, 0.6802], ["O", 0.6484, 0.1841, 0.9896], ["Sc", 0.1561, 0.4201, 0.4083], ["Sc", 0.2543, 0.2166, 0.9286], ["Sc", 0.9809, 0.4064, 0.0546], ["O", 0.0237, 0.1464, 0.6658], ["O", 0.634, 0.2863, 0.2597], ["Sc", 0.8994, 0.6783, 0.2028], ["Sc", 0.0534, 0.1486, 0.0992], ["O", 0.3324, 0.4695, 0.486], ["O", 0.8374, 0.8519, 0.2798], ["O", 0.978, 0.3786, 0.4106], ["O", 0.7969, 0.2547, 0.5665], ["O", 0.9429, 0.7043, 0.6128], ["O", 0.4314, 0.416, 0.1847], ["O", 0.8562, 0.9682, 0.5767], ["Sc", 0.5668, 0.1272, 0.3058], ["Sc", 0.9428, 0.5512, 0.5061], ["O", 0.7623, 0.5018, 0.4978], ["O", 0.9057, 0.2505, 0.1194], ["Sc", 0.6633, 0.6274, 0.4235], ["O", 0.3078, 0.5539, 0.0331], ["Sc", 0.4238, 0.8351, 0.2531], ["O", 0.5192, 0.5317, 0.3642], ["Sc", 0.427, 0.7802, 0.9798], ["Sc", 0.2555, 0.425, 0.1511], ["Sc", 0.2549, 0.1308, 0.3445], ["Ca", 0.7788, 0.5539, 0.9574], ["O", 0.5031, 0.6554, 0.8701], ["O", 0.8394, 0.8627, 0.8201], ["O", 0.5653, 0.1308, 0.6944], ["O", 0.3138, 0.8309, 0.1081], ["Sc", 0.4473, 0.1087, 0.5584], ["O", 0.0964, 0.8324, 0.4628], ["O", 0.6222, 0.3882, 0.7359], ["Sc", 0.4921, 0.2766, 0.7717], ["Sc", 0.947, 0.9983, 0.7254], ["O", 0.5964, 0.477, 0.0329]]}, "run_times": ["r²SCAN and HSE06 on the channel's crystal in our DFT code (8 atoms): 8 s on 16 vCPUs (Intel Xeon).", "melt, quench and vibrations of the glass with PET-MAD, 6 runs (108 atoms): 1,963 to 2,852 s each on 4 vCPUs (AMD EPYC).", "r²SCAN relaxation of the glass in our DFT code, 6 runs (108 atoms): 158 to 622 s each on 16 vCPUs (AMD EPYC, Intel Xeon).", "levels of the glass in our DFT code, once with HSE06 and twice with dielectric-dependent PBE0, 6 runs (108 atoms): 505 to 975 s each on 16 vCPUs (AMD EPYC, Intel Xeon).", "melt and quench of the insulator on the channel with PET-MAD, 10 runs (278 atoms): 861 to 1,828 s each on 16 vCPUs (AMD EPYC, Intel Xeon).", "r²SCAN relaxation of the stack in our DFT code, 10 runs (374 atoms): 223 to 582 s each on 16 vCPUs (Intel Xeon)."]}